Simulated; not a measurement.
{"subject": "Segregation of Sb in place of Si to the coincidence interface of C54 TiSi2(001) with Ti-terminated TiN(111)", "series": ["Guests in place of Si at the coincidence interface of C54 TiSi2(001) with Ti-terminated TiN(111), in which the guest changes", "Sb in place of Si at the interfaces of TiSi2 (C54), in which the other material or the faces that meet changes"], "method": "Plane-wave PAW r²SCAN, at a cutoff of 510 eV, with no spin–orbit coupling, zero-point energy or entropy. The periodic cell has 259 sites and one guest for every 1.38 nm² of the interface, 12.6 Å from its images. Its size is fixed, and its second interface, whose atoms are held, is 13.0 Å away across the TiSi2. The learned potential PET-MAD proposed forms at the interface from 113 starts. r²SCAN relaxed 9 of those forms, mostly the likeliest to be lowest. The perfect crystal, in a cell of 96 sites, was searched likewise. Throughout, the perfect crystal included, the guest replaces one Si atom. It may prefer another sort of site, which isn't compared here. A guest beside a vacancy wasn't tried, and a large one may lie lower there. Nor was it tried on the sites of the TiN or inside that, where it may lie lower. Relaxations ran to 0.015 eV/Å, looser than the program's default, on 4 k-points with a Gaussian smearing of 0.25 eV. Each energy is a single point on 19 k-points, at a smearing of 0.15 eV, with a search for lower electronic states, extrapolated to no smearing. In those the program solves a few k-points and interpolates to the rest, which isn't its default, and the search's trials take a coarser mesh. The other cells' meshes are about as dense. The other methods are such single points on r²SCAN's lowest structures, scaled to their own volume of TiSi2: PBEsol (480 eV, lengths × 0.996) and RPBE (480 eV, lengths × 1.0114). Neighbours are an element's atoms up to 1.25 times as far as its nearest. A Bader charge is left out where the program warned that the basins are ill-defined. A segregation energy is a form's energy less that of the guest's lowest form in the perfect crystal, so a negative one means that the interface binds it. Whether the guest would dissolve or precipitate isn't tested.", "known_errors": "In our tests on 6 cases at interfaces, twice the area moved the lowest segregation energy by 0.04 eV on average (8% of the mean size, and at most 0.11 eV), and the change in the work of separation by 0.07 eV on average (8% of the mean size, and at most 0.18 eV). Harder searches on other potentials found a form over 0.05 eV lower, in the bulk or at the interface, in none of 20 random cases, and on the faces in 4 of 20. None of those tests had a compound wire or SiO2. ", "lab_check": "Too few measurements could be compared to pass or fail our segregation energies at interfaces. Against the only one, a loosely measured enthalpy at Al's interface with Al₂O₃, r²SCAN bound the guest too weakly, by 57% of the measured size.", "clean_interface": {"method": "r²SCAN", "surface_cells_of_wire_and_partner": [7, 19], "angle_between_their_shortest_lattice_vectors_deg": 4.2, "wire_strain_percent": 0, "partner_principal_strains_percent": [-3.1, -3.6], "wire_thickness_A": 13.0, "partner_thickness_A": 9.7, "wire_atoms_in_a_full_layer": 21, "wire_atoms_added_at_the_interface": 0, "wires_outer_layers": [{"atoms": 21, "spacing_from_the_partners_first_layer_A": 2.31}], "pairs_across_the_interface": {"Si-N": {"shortest_A": 3.43}, "Si-Ti": {"shortest_A": 2.47, "within_3.25_A": {"pairs_per_nm2": 26.2, "mean_A": 2.76}}, "Ti-N": {"shortest_A": 3.65}, "Ti-Ti": {"shortest_A": 2.58, "within_3.84_A": {"pairs_per_nm2": 21.8, "mean_A": 3.21}}}, "work_of_separation_J_m2": 3.96, "work_of_parting_one_layer_within_the_wire_J_m2": 2.94, "doubts": ["Some of these results are doubtful; see the notes after them."], "found_by": "learned potentials' searches over translations and the number of the wire's formula units, with the lowest forms relaxed in r²SCAN. The orientation and termination were chosen, and the interface was kept sharp.", "notes_on_the_results": {"doubts": ["It has an electronic state 0.27 eV a cell below the one in which it was relaxed."]}}, "doubts": ["Some of these results are doubtful; see the notes after them."], "in_the_perfect_crystal": [{"form": "in place of Si", "r²SCAN": {"site_without_the_guest": {"neighbours": "5 Si at a mean 2.66 Å and 5 Ti at a mean 2.67 Å", "Voronoi_volume_A3": 13.9}, "guest_to_neighbours_A": {"Ti": [2.62, 2.62, 2.77, 2.77, 2.83], "Si": [2.68, 2.68, 2.79, 2.89, 2.9, 3.21, 3.21, 3.21, 3.21]}, "guest_Voronoi_volume_A3": 15.3, "largest_move_of_the_host_A": 0.17, "guest_Bader_charge_e": -0.59}}], "at_the_interface": [{"form": "in place of Si, 1.1 Å from the plane", "such_places_per_nm2": 0.73, "r²SCAN": {"site_without_the_guest": {"neighbours": "7 Ti at a mean 2.78 Å and 5 Si at a mean 2.77 Å", "Voronoi_volume_A3": 14.8}, "guest_to_neighbours_A": {"Ti": [2.64, 2.76, 2.77, 2.89, 2.89, 2.91, 2.94], "Si": [2.79, 2.86, 2.93, 2.98, 3.16, 3.46], "N": [3.63, 3.74, 3.97, 4.54]}, "guest_Voronoi_volume_A3": 16.7, "largest_move_of_the_host_A": 0.44, "guest_Bader_charge_e": -0.95, "segregation_energy_eV": -0.57}}, {"form": "in place of Si, 1.0 Å from the plane (the roomiest site)", "such_places_per_nm2": 0.73, "r²SCAN": {"site_without_the_guest": {"neighbours": "7 Ti at a mean 2.76 Å, 4 Si at a mean 2.81 Å and 3 N at a mean 3.95 Å", "Voronoi_volume_A3": 15.2}, "guest_to_neighbours_A": {"Ti": [2.59, 2.67, 2.74, 2.88, 2.89, 2.96, 2.99], "Si": [2.72, 2.93, 3.03, 3.04, 3.28, 3.3], "N": [3.48, 4.17, 4.24]}, "guest_Voronoi_volume_A3": 16.6, "largest_move_of_the_host_A": 0.2, "segregation_energy_eV": -0.51}}, {"form": "in place of Si, 1.0 Å from the plane", "such_places_per_nm2": 0.73, "r²SCAN": {"site_without_the_guest": {"neighbours": "7 Ti at a mean 2.76 Å and 4 Si at a mean 2.81 Å", "Voronoi_volume_A3": 15.2}, "guest_to_neighbours_A": {"Ti": [2.58, 2.68, 2.76, 2.89, 2.91, 2.97, 2.99], "Si": [2.72, 2.89, 2.96, 3.08, 3.27, 3.32]}, "guest_Voronoi_volume_A3": 16.6, "largest_move_of_the_host_A": 0.17, "guest_Bader_charge_e": -0.93, "segregation_energy_eV": -0.5}}, {"form": "in place of Si, 1.1 Å from the plane", "such_places_per_nm2": 0.73, "r²SCAN": {"site_without_the_guest": {"neighbours": "7 Ti at a mean 2.79 Å, 5 Si at a mean 2.76 Å and 3 N at a mean 3.94 Å", "Voronoi_volume_A3": 14.7}, "guest_to_neighbours_A": {"Ti": [2.63, 2.74, 2.78, 2.86, 2.89, 2.92, 3.01], "Si": [2.78, 2.8, 2.9, 2.99, 3.19, 3.42], "N": [3.45, 4.17]}, "guest_Voronoi_volume_A3": 16.6, "largest_move_of_the_host_A": 0.37, "segregation_energy_eV": -0.5}}, {"form": "in place of Si, 1.0 Å from the plane", "such_places_per_nm2": 0.73, "r²SCAN": {"site_without_the_guest": {"neighbours": "7 Ti at a mean 2.76 Å, 4 Si at a mean 2.75 Å and 3 N at a mean 3.79 Å", "Voronoi_volume_A3": 15.0}, "guest_to_neighbours_A": {"Ti": [2.68, 2.69, 2.76, 2.83, 2.83, 2.86, 3.05], "Si": [2.82, 2.84, 2.93, 3.1, 3.27, 3.46], "N": [3.58, 3.82, 3.9]}, "guest_Voronoi_volume_A3": 16.7, "largest_move_of_the_host_A": 0.3, "segregation_energy_eV": -0.44}}, {"form": "in place of Si, 1.0 Å from the plane", "such_places_per_nm2": 0.73, "r²SCAN": {"site_without_the_guest": {"neighbours": "4 Si at a mean 2.71 Å, 7 Ti at a mean 2.77 Å and 3 N at a mean 3.92 Å", "Voronoi_volume_A3": 14.9}, "guest_to_neighbours_A": {"Ti": [2.68, 2.68, 2.76, 2.81, 2.85, 2.87, 3.05], "Si": [2.8, 2.84, 2.89, 3.05, 3.29, 3.45], "N": [3.42, 4.18, 4.24]}, "guest_Voronoi_volume_A3": 16.6, "largest_move_of_the_host_A": 0.3, "segregation_energy_eV": -0.38}}, {"form": "in place of Si, 3.4 Å from the plane (the tightest site)", "such_places_per_nm2": 0.73, "r²SCAN": {"site_without_the_guest": {"neighbours": "5 Si at a mean 2.61 Å and 5 Ti at a mean 2.67 Å", "Voronoi_volume_A3": 13.6}, "guest_to_neighbours_A": {"Ti": [2.6, 2.66, 2.75, 2.8, 2.85], "Si": [2.73, 2.77, 2.86, 2.9, 2.92, 3.22, 3.22, 3.32, 3.36]}, "guest_Voronoi_volume_A3": 15.9, "largest_move_of_the_host_A": 0.8, "guest_Bader_charge_e": -0.6, "segregation_energy_eV": 0.03}}], "lowest_form": {"segregation_energy_eV": {"r²SCAN": -0.57, "PBEsol": -0.52, "RPBE": -0.56}, "agreement": "The methods agree on the sign. In r²SCAN, PBEsol and RPBE the interface binds the guest. They span 0.05 eV, or 9% of the largest."}, "cohesion": {"method": "The cell is parted between its two materials by 13 Å of vacuum, with a dipole correction, and relaxed. The change in the work of separation is the guest's energy on the faces less that in its lowest form at the interface (Rice and Wang's measure), so a positive one strengthens it and a negative one embrittles it. This is ideal brittle parting, with no plasticity, and it matters only as far as the guest gathers there. r²SCAN relaxed 12 of the potential's forms on the faces. The two materials stay joined at the cell's second interface.", "lab_check": "This sort missed its lab check, of the sign of a guest's effect on adhesion. With the guest in the lowest form that counted on either face, r²SCAN (in some cases r²SCAN+rVV10) had the right sign in 12 of 13 cases where it lowers a measured adhesion, and in 6 of 11 where it raises one (3 of 11 before we found values on oxides' faces unsound, and stopped counting them). With the guest kept on the wire's face those were 9 of 13 and 9 of 11. Most of the measurements are loose, and a bare face can be far more reactive than a real one.", "doubts": ["Some of these results are doubtful; see the notes after them."], "with_the_guest_on_the_face_of_the_wire": {"form": "in place of Si, 0.8 Å beyond the outermost plane of the face of TiSi2", "r²SCAN": {"site_without_the_guest": {"neighbours": "4 Ti at a mean 2.71 Å and 4 Si at a mean 2.65 Å"}, "guest_off_that_site_A": 0.86, "guest_to_neighbours_A": {"Si": [2.74, 3.01], "Ti": [2.77, 2.89, 3.01, 3.15]}, "largest_move_of_the_host_A": 0.57, "guest_Bader_charge_e": -0.7, "change_in_work_function_eV": 0.2, "segregation_energy_eV": -1.64}, "change_in_work_of_separation_eV_per_guest": {"r²SCAN": -1.06, "PBEsol": -0.84, "RPBE": -1.02}, "at_this_coverage": {"r²SCAN": {"J_m2": -0.12, "percent_of_the_clean_work": -3.1}}, "agreement": "The methods agree on the sign. In r²SCAN, PBEsol and RPBE it lowers the work of this parting, which isn't the easiest. They span 0.22 eV, or 21% of the largest."}, "with_the_guest_on_the_face_of_the_other_material": {"form": "2.2 Å beyond the outermost plane of the face of TiN, with one Si site left empty on the other face", "r²SCAN": {"site_without_the_guest": {"neighbours": "3 Si at a mean 2.56 Å and 4 Ti at a mean 2.71 Å"}, "guest_to_neighbours_A": {"Ti": [2.7, 2.7, 3.03], "N": [3.6, 3.87, 3.88]}, "largest_move_of_the_host_A": 1.28, "guest_Bader_charge_e": -1.04, "change_in_work_function_eV": 0.11, "segregation_energy_eV": -2.61}, "change_in_work_of_separation_eV_per_guest": {"r²SCAN": -2.03, "PBEsol": -1.56, "RPBE": -2.02}, "at_this_coverage": {"r²SCAN": {"J_m2": -0.24, "percent_of_the_clean_work": -6.0}}, "agreement": "The methods agree on the sign. In r²SCAN, PBEsol and RPBE it lowers the work of separation of the interface. They span 0.47 eV, or 23% of the largest."}, "notes_on_the_results": {"doubts": ["In r²SCAN, PBEsol and RPBE, on the faces, the cell without the guest is magnetic, and the guest can change its moments.", "The clean TiSi2 parts more easily within itself, so this isn't where the joint would break, and its own atoms may also gain by staying on the other face."]}}, "structure": {"about": "The lowest form at the interface, relaxed in r²SCAN, in Å, from the guest outwards. The interface is normal to z.", "cell": [[11.873, 4.132, 0.0], [2.315, 12.397, 0.0], [-0.488, -0.307, 22.745]], "atoms": "Sb 0.00 0.00 0.00; Ti 0.26 1.34 2.26; Ti -1.13 0.83 -2.38; Ti -2.49 -1.20 -0.21; Si 1.31 -0.60 -2.38; Si 0.59 -2.80 0.06; Ti -0.09 2.87 -0.24; Ti -1.41 -1.10 2.27; Ti 2.62 -1.24 -0.27; Si -2.46 1.53 -0.43; Ti 1.43 -1.34 2.20; Si 2.29 1.91 0.00; Si -1.08 -1.92 -2.27; Si 1.25 2.26 -2.30; N -1.31 0.59 3.34; Ti -2.74 1.50 2.06; N 1.60 0.34 3.37; N -0.05 -2.07 3.39; Ti 3.16 1.03 2.20; Ti 1.28 -3.27 -2.38; Si -3.56 -0.50 -2.33; Ti 3.61 0.85 -2.20; Ti -0.22 -3.75 2.21; Si -1.97 -3.99 0.00; Si -1.19 3.60 -2.36; N 0.31 2.98 3.40; Ti 1.82 3.62 2.16; Ti -1.05 3.95 2.17; Ti 0.08 -0.38 4.61; Si -1.17 -0.59 -4.45; Ti 1.24 0.84 -4.45; Si -4.76 0.29 -0.01; Si 2.63 -4.01 -0.47; Si 3.74 -1.94 -2.38; Si -3.54 2.26 -2.41; N -2.93 -1.82 3.41; Si 4.86 0.12 -0.02; Ti -4.33 -0.94 2.16; N 2.83 -2.28 3.34; Si -2.39 4.38 0.01; Si 1.30 -1.90 -4.51; Ti 4.35 -1.50 2.15; Si -1.12 2.24 -4.47; Si 2.50 4.47 -0.13; Ti -3.12 -3.46 2.20; Ti 2.71 -3.93 2.04; Ti -1.20 2.22 4.58; Ti -3.46 -3.29 -2.18; N -2.56 3.16 3.33; Ti 1.71 2.01 4.61; Si -1.11 -4.70 -2.28; Ti 0.19 -5.33 -0.23; Si -4.71 -2.56 0.02; Ti -2.80 -0.15 4.59; N 3.19 2.72 3.39; N -4.18 0.76 3.37; Ti 2.95 -0.60 4.58; Si 0.03 5.50 -0.14; Si 3.55 3.58 -2.25; Ti -4.70 2.91 -0.25; Ti 4.81 2.83 -0.17; Si 4.88 -2.72 -0.01; Ti -1.54 -2.78 4.62; Ti -1.11 -3.30 -4.42; Ti 1.33 -3.01 4.57; Ti 1.24 4.98 -2.33; N 4.48 0.12 3.42; Si 3.60 -0.54 -4.44; Ti -3.53 0.83 -4.47; N -1.70 -4.42 3.41; Si 1.19 3.59 -4.45; N 1.22 -4.68 3.33; Si -3.46 -1.92 -4.39; N 0.18 1.29 5.87; Ti -3.96 4.13 2.21; Si 3.66 2.22 -4.40; N -1.43 -1.10 5.89; N 1.45 -1.34 5.86; Ti 4.69 3.48 2.33; Si -5.83 -1.90 -2.25; Ti 0.42 4.63 4.60; N 1.90 5.33 3.35; Ti -4.06 2.45 4.57; Si 1.24 -4.69 -4.46; N -2.69 1.51 5.87; Ti -1.79 -6.02 2.15; Ti 3.65 -3.28 -4.52; N 3.07 1.06 5.87; Ti 0.04 -1.22 -6.60; Si 0.01 1.51 -6.56; Ti 4.57 1.79 4.62; Si -3.56 3.62 -4.48; Ti -1.16 5.01 -4.45; Ti -4.43 -2.55 4.63; N -5.80 -1.61 3.42; Ti -4.57 -5.23 -0.17; Si -2.29 0.17 -6.56; N -0.16 -3.73 5.88; Ti 4.21 -3.22 4.57; Si 2.47 0.15 -6.61; Ti -0.28 -5.40 4.59; N -4.55 -4.23 3.43; Ti -5.91 -3.28 2.19; Ti -2.45 4.83 4.61; N -1.07 3.90 5.88; N 1.80 3.68 5.89; Ti 3.30 4.40 4.63; Ti 3.40 6.01 2.17; Si -3.40 -6.03 -2.26; Ti 1.56 0.34 7.13; Si -3.53 -4.66 -4.39; Ti -1.31 0.57 7.18; N -4.29 -0.89 5.89; Si -2.37 -2.65 -6.53; Ti -0.05 -2.05 7.15; N 4.32 -1.55 5.86; Si 4.83 5.68 0.00; N -3.04 -3.49 5.90; Si 2.40 -2.60 -6.64; Ti 2.42 2.88 -6.55; Ti 3.60 4.95 -4.43; Si -1.07 -6.03 -4.44; N 2.71 -3.94 5.86; Ti -2.34 2.93 -6.58; Ti -3.15 -5.17 4.63; Si 0.11 -3.93 -6.56; Si 3.66 6.38 -2.34; Ti 0.31 2.95 7.17; N 4.80 5.14 3.42; Si 0.07 4.30 -6.56; Si -5.89 -4.69 -2.24; Ti -4.67 -5.92 2.33; Ti -2.92 -1.82 7.19; Ti 2.84 -2.27 7.13; Ti -5.87 -3.29 -4.41; Ti 5.97 4.98 -2.27; Ti -4.70 -1.24 -6.52; N -3.97 4.11 5.86; Si 5.93 3.56 -4.40; Ti -2.57 3.17 7.13; Si 4.75 1.49 -6.56; Si -4.73 1.54 -6.57; Ti 4.81 -1.22 -6.60; N -3.25 -6.82 3.38; Ti 3.18 2.74 7.15; N 4.69 3.46 5.90; Ti -4.18 0.78 7.16; N 0.11 -0.41 8.36; Ti 4.46 0.13 7.13; Ti -1.66 -4.44 7.16; Ti 1.22 -4.67 7.17; N -1.77 -6.11 5.89; Si 0.05 0.19 -8.72; N 1.65 2.00 8.38; Ti -2.30 -5.36 -6.56; N -1.18 2.25 8.41; Ti 6.19 4.20 4.63; N 2.96 -0.60 8.33; Ti 6.30 5.83 2.22; N -2.81 -0.16 8.43; N -1.54 -2.76 8.37; Si 2.38 5.64 -6.54; N -5.91 -3.28 5.89; Si -4.65 -3.98 -6.58; N 1.33 -3.01 8.36; Ti -2.32 -1.25 -8.63; Ti -6.05 -4.96 4.63; Si -2.40 1.51 -8.66; N 3.41 6.07 5.89; Si 4.89 -3.94 -6.62; Si 0.01 -2.61 -8.75; Ti 0.02 2.91 -8.66; Ti 1.92 5.35 7.19; Si 2.34 1.52 -8.74; Si 4.82 4.27 -6.54; Ti 2.40 -1.22 -8.82; Ti -5.80 -1.61 7.18; Si -5.81 -6.00 -4.45; Ti -4.53 -4.22 7.18; N -4.65 -5.89 5.89; Ti 4.91 6.79 4.59; N 0.42 4.61 8.38; N -4.07 2.42 8.33; N -6.18 -6.62 3.40; Ti 0.20 1.19 9.61; Ti -5.82 -7.41 -2.28; N 4.59 1.79 8.35; Ti -1.37 -1.09 9.57; Ti 1.53 -1.37 9.54; Si 6.00 6.32 -4.47; Si -4.73 0.16 -8.62; N -4.41 -2.55 8.42; Si -2.28 -3.98 -8.72; N 4.21 -3.21 8.34; Si 2.51 -4.01 -8.71; Si 2.46 4.29 -8.64; Ti 3.08 1.09 9.42; N -2.46 4.85 8.37; Si 4.84 0.18 -8.76; Si -2.29 4.30 -8.75; N -0.28 -5.41 8.43; Ti 4.79 5.12 7.18; N 3.29 4.41 8.42; Ti -2.67 1.55 9.58; Si 6.01 7.70 -2.44; N -5.68 0.05 8.40; Ti 0.05 -5.34 -8.64; Si -4.77 -2.58 -8.65; Ti -0.20 -3.73 9.53; Si 4.77 -2.61 -8.77; Ti -4.72 2.91 -8.75; N -3.18 -5.17 8.39; Ti 4.78 2.90 -8.73; Si 0.01 5.63 -8.71; Ti 1.78 3.62 9.58; N 6.30 5.85 5.88; N 6.40 7.52 3.35; Ti -3.29 -6.83 7.16; Ti -1.09 3.97 9.61; Si -4.72 -6.73 -6.61; Ti 4.33 -1.54 9.56; Ti -3.00 -3.50 9.57; Ti -4.33 -0.89 9.68; Ti 2.73 -3.88 9.59; Ti 4.78 7.05 -6.56; Ti -1.26 0.79 -10.77; Ti -3.97 4.09 9.43; Si 0.95 -0.46 -10.99; Ti 4.69 3.44 9.55; Si 1.22 2.40 -10.86; Si -3.58 -0.59 -10.59; Si -1.34 -1.97 -10.95; Ti -4.66 -5.36 -8.81; Ti 1.36 -3.30 -10.78; Si 4.78 5.64 -8.63; Ti 3.53 0.72 -10.83; N -6.07 -4.94 8.33; Si -1.22 3.43 -10.85; Ti -6.16 -6.62 7.13; Ti -1.85 -6.13 9.58; Ti -5.93 -3.33 9.60; Si 3.63 -1.97 -11.02; Si -3.58 2.25 -11.00; Ti -3.63 -3.31 -10.75; N 4.91 6.81 8.38; Si -1.00 -4.56 -10.97; Ti 3.46 6.07 9.69; Ti 1.36 5.04 -10.75; Si 3.64 3.48 -11.00; Ti 6.41 7.50 7.12; Ti -4.75 -5.86 9.55; Si 5.98 2.35 -10.99; Ti 6.29 5.88 9.53; Si 3.64 6.43 -10.61; Si -3.20 -6.19 -11.01; Ti 5.95 4.98 -10.76; Si -5.93 -4.61 -10.98; Ti -5.81 -7.30 -10.83; Si 6.00 7.62 -10.99"}, "notes_on_the_results": {"doubts": ["In r²SCAN, at the interface, the final single point has forces of up to 0.46 eV/Å, so the form may lie somewhat lower.", "In r²SCAN, PBEsol and RPBE, at the interface, the cell without the guest is magnetic, which may be an artefact."]}, "run_times": ["relaxations with the learned potential PET-MAD, which propose the guest's sites, 3 runs (96 to 259 atoms): 73 to 1,641 s each on 16 vCPUs (AMD EPYC).", "r²SCAN relaxation, 2 runs (96 atoms): 71 to 88 s each on 8 vCPUs (AMD EPYC).", "r²SCAN single point, with a search for lower electronic states, in the DFT code, 2 runs (96 atoms): 318 to 547 s each on 8 vCPUs (AMD EPYC, Intel Xeon).", "PBEsol stresses of the perfect crystal, for its lattice, in the DFT code (6 atoms): 76 s on 16 vCPUs (AMD EPYC).", "PBEsol single point, with a search for lower electronic states, in the DFT code, 2 runs (96 atoms): 182 to 255 s each on 8 vCPUs (AMD EPYC).", "RPBE stresses of the perfect crystal, for its lattice, in the DFT code (6 atoms): 59 s on 16 vCPUs (AMD EPYC).", "RPBE single point, with a search for lower electronic states, in the DFT code, 2 runs (96 atoms): 148 to 242 s each on 8 vCPUs (AMD EPYC).", "r²SCAN relaxation, 2 runs (259 atoms): 18 to 73 s each on one H200.", "r²SCAN relaxation, 9 runs (259 atoms): 370 to 2,294 s each on 16 vCPUs (AMD EPYC, AMD EPYC 9755, Intel Xeon).", "r²SCAN single point, with a search for lower electronic states, in the DFT code, 2 runs (259 atoms): 107 to 141 s each on one H200.", "r²SCAN relaxation, 19 runs (259 atoms): 17 to 186 s each on one H100.", "r²SCAN single point, with a search for lower electronic states, in the DFT code, 9 runs (259 atoms): 101 to 142 s each on one H100.", "PBEsol single point, with a search for lower electronic states, in the DFT code, 3 runs (259 atoms): 187 to 201 s each on one H100.", "PBEsol single point, with a search for lower electronic states, in the DFT code, 2 runs (259 atoms): 117 to 216 s each on one H200.", "RPBE single point, with a search for lower electronic states, in the DFT code, 3 runs (259 atoms): 73 to 74 s each on one H100.", "RPBE single point, with a search for lower electronic states, in the DFT code, 2 runs (259 atoms): 80 to 159 s each on one H200."]}